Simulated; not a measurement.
{"formula": "Sc5Se4S", "space_group": "Immm", "property": "electric field gradients and quadrupole couplings", "method": {"name": "r²SCAN", "program": "our DFT code", "known_error": "In our tests on 74 crystals, 83 quadrupole couplings of various elements lay typically 10% from the measured ones, and within 25% four times in five, though small ones can be far off."}, "notes": ["The gradients are for atoms at rest. Vzz is the tensor's principal value of largest size. A coupling is the size of eQVzz/h, for the isotope's tabulated quadrupole moment Q (Stone, IAEA, INDC(NDS)-0833, 2021). A site's number counts its element's sites in the structure's order.", "The remaining notes are on the crystal's structure and ground state.", "Another structure of this formula, one from Alexandria in space group I4/m, lies 14 meV per atom below the crystal."], "caution": "Some of these results are doubtful; see the notes after them.", "values": {"sites": {"Sc1": {"Vzz_1e21_V_per_m2": 0.64, "asymmetry": 0.29, "Vzz_axis": "along b (towards a neighbouring S)", "isotope": "45Sc", "quadrupole_coupling_size_MHz": 3.39, "highest_NQR_line_MHz": 0.72}, "Sc2": {"Vzz_1e21_V_per_m2": -0.33, "asymmetry": 0.58, "Vzz_axis": "along b (towards a neighbouring Se)", "isotope": "45Sc", "quadrupole_coupling_size_MHz": 1.76, "highest_NQR_line_MHz": 0.365}, "Sc3": {"Vzz_1e21_V_per_m2": 0.32, "asymmetry": 0.17, "Vzz_axis": "along b (towards a neighbouring Se)", "isotope": "45Sc", "quadrupole_coupling_size_MHz": 1.71, "highest_NQR_line_MHz": 0.364}, "Se1": {"Vzz_1e21_V_per_m2": 0.71, "asymmetry": 0.21}, "Se2": {"Vzz_1e21_V_per_m2": 0.87, "asymmetry": 0.45}, "S": {"Vzz_1e21_V_per_m2": 1.36, "asymmetry": 0.78, "isotope": "33S", "quadrupole_coupling_size_MHz": 2.28, "highest_NQR_line_MHz": 1.25}}}, "structure": {"cell": {"a": 3.816, "b": 5.415, "c": 19.179}, "sites": [["Sc", "2a", 0, 0, 0], ["Sc", "4i", 0, 0, 0.2015], ["Sc", "4i", 0, 0, 0.4091], ["Se", "4j", 0.5, 0, 0.1005], ["Se", "4j", 0.5, 0, 0.3034], ["S", "2d", 0.5, 0, 0.5]], "relaxed_in": "r²SCAN", "starting_structure": "a calculated one from the Alexandria database"}, "ground_state": {"method": "r²SCAN", "program": "our DFT code", "energy_above_hull_meV_per_atom": 50, "magnetic_order": "none"}, "repeats": [{"of": "a calculation of field gradients", "report": ["Electric field gradients at Sc, by VASP in r²SCAN, for the crystal at rest. Vzz is the tensor's principal value of largest size, in 10²¹ V/m², and η its asymmetry. C_Q is the size of eQVzz/h, for ⁴⁵Sc, which has spin 7/2 and Q = −220 mb. Every atom is held where it was in our DFT code's calculation of the field gradients.", "Sc1: Vzz = +0.72 along b (towards a neighbouring S) and η = 0.22, so ⁴⁵Sc has C_Q = 3.84 MHz and its highest NQR line at 0.820 MHz.", "Sc2: Vzz = −0.36 along b (towards a neighbouring Se) and η = 0.51, so ⁴⁵Sc has C_Q = 1.89 MHz and its highest NQR line at 0.394 MHz.", "Sc3: Vzz = +0.29 along b (towards a neighbouring Se) and η = 0.16, so ⁴⁵Sc has C_Q = 1.54 MHz and its highest NQR line at 0.329 MHz.", "Of these sites Sc1 counts, since its gradient is the largest.", "Vzz at other sites: Se1 +0.72, Se2 +0.88, S +1.42.", "In our tests in r²SCAN, gradients of under 10²¹ V/m² differed between the two codes by 0.09 × 10²¹ or more at one site in ten.", "The number of sites follows from the structure, which the repeat holds, so it isn't checked."]}], "notes_on_the_results": {"notes": ["At Se1, Se2 and S, a coarser mesh of k-points may change the gradient by up to a quarter, or by 0.04 × 10²¹ V/m² where it is small."]}, "run_times": {"this_property": ["Our DFT code, r²SCAN single point with electric field gradients, 2 runs (10 atoms): 12 s (960 k-points) and 34 s (2,160 k-points) on 16 vCPUs (AMD EPYC)."]}}